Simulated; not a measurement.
{"formula": "Hg2BeTe3", "space_group": "Cmc2_1", "property": "Seebeck coefficient against doping and temperature", "of": {"carriers": "electrons"}, "method": {"name": "Boltzmann equation at a constant relaxation time, on r²SCAN's bands with spin–orbit coupling and without rVV10", "program": "The DFT code and BoltzTraP2 26.3.1", "known_error": "In our tests on 18 doped crystals with gaps under 1 eV in r²SCAN, it missed 76 measured coefficients by 24 μV/K in the median, and nine in ten by under 100."}, "notes": ["BoltzTraP2 interpolated the bands from 120 k-points that symmetry leaves distinct, and misses further points near the edges by about 1 meV.", "The undoped values hang on the gap, and the coefficient above all on the assumption that electrons and holes have the same relaxation time. At 300 and 600 K they hold only for a perfect crystal, since a real one's defects can outnumber so few carriers. At 300 K the coefficient can be tens of μV/K off, since the sums count no state over 18 kT from the Fermi level.", "Each mass is that of one parabolic band with as many electrons and the same conductivity or Seebeck coefficient. Those are of the electrons alone, and count the undoped crystal's own among them.", "The values without an axis are for grains of all orientations side by side.", "While one sign of carrier conducts, the coefficient depends on how the relaxation time changes with energy, and not on its length. The second set of values has scattering in proportion to the density of states, which in doped crystals missed measurements by more, nearly always falling short, and sometimes had the wrong sign.", "Doping only moves the Fermi level in the static crystal's bands, which is crude at 10²¹ per cm³. Phonon drag and polarons are left out, and whether the crystal can be so doped or so heated isn't calculated.", "The remaining notes are on the crystal's structure and ground state.", "Without spin–orbit coupling, a narrow gap in r²SCAN+rVV10 of a compound of Sb, Te, Hg or Tl can be too wide as well as too narrow.", "With spin–orbit coupling a gap in r²SCAN+rVV10 is usually too narrow, so it needn't be nearer the real one than the gap without."], "caution": "Some of these results are doubtful; see the notes after them.", "structure": {"cell": {"a": 13.102, "b": 7.596, "c": 7.195}, "sites": [["Hg", "8b", 0.1584, 0.1696, 0], ["Be", "4a", 0, 0.3459, 0.494], ["Te", "4a", 0, 0.3686, 0.8377], ["Te", "8b", 0.1506, 0.1866, 0.391]], "relaxed_in": "r²SCAN+rVV10", "starting_structure": "a calculated one from the Open Quantum Materials Database"}, "values": {"net_doping_per_cm3": [1e+18, 1e+19, 1e+20, 1e+21], "seebeck_coefficient_microvolt_per_K": {"300 K": [-172, -60, -48, null], "600 K": [-279, -142, -96, null], "900 K": [-352, -228, -146, null]}, "seebeck_coefficient_with_scattering_by_density_of_states_microvolt_per_K": {"300 K": [-117, -4, -13, null], "600 K": [-195, -35, 3, null], "900 K": [-252, -86, 8, null]}, "seebeck_coefficient_by_axis_microvolt_per_K": {"a": {"300 K": [-172, -66, -49, null], "600 K": [-286, -154, -98, null], "900 K": [-361, -241, -148, null]}, "b": {"300 K": [-173, -67, -49, null], "600 K": [-288, -156, -100, null], "900 K": [-372, -245, -154, null]}, "c": {"300 K": [-170, -46, -40, null], "600 K": [-261, -107, -81, null], "900 K": [-315, -182, -121, null]}}, "conductivity_over_relaxation_time_1e18_per_ohm_m_s": {"300 K": [0.32, 2.3, 13, null], "600 K": [0.26, 2.0, 12, null], "900 K": [0.22, 1.7, 11, null]}, "conductivity_over_relaxation_time_by_axis_1e18_per_ohm_m_s": {"a": {"300 K": [0.32, 2.4, 16, null], "600 K": [0.27, 2.2, 15, null], "900 K": [0.24, 1.8, 13, null]}, "b": {"300 K": [0.33, 2.5, 17, null], "600 K": [0.28, 2.3, 16, null], "900 K": [0.25, 1.9, 14, null]}, "c": {"300 K": [0.32, 2.1, 6.1, null], "600 K": [0.24, 1.7, 6.0, null], "900 K": [0.18, 1.2, 5.5, null]}}, "undoped_seebeck_coefficient_microvolt_per_K": {"300 K": -635, "600 K": -354, "900 K": -249}, "undoped_seebeck_coefficient_with_scattering_by_density_of_states_microvolt_per_K": {"300 K": -966, "600 K": -498, "900 K": -332}, "undoped_seebeck_coefficient_by_axis_microvolt_per_K": {"a": {"300 K": -420, "600 K": -292, "900 K": -233}, "b": {"300 K": -643, "600 K": -369, "900 K": -278}, "c": {"300 K": -908, "600 K": -415, "900 K": -232}}, "undoped_conductivity_over_relaxation_time_1e18_per_ohm_m_s": {"300 K": 7.8e-06, "600 K": 0.007, "900 K": 0.086}, "undoped_conductivity_over_relaxation_time_by_axis_1e18_per_ohm_m_s": {"a": {"300 K": 8.9e-06, "600 K": 0.0076, "900 K": 0.095}, "b": {"300 K": 7.9e-06, "600 K": 0.0072, "900 K": 0.094}, "c": {"300 K": 6.7e-06, "600 K": 0.0061, "900 K": 0.069}}, "undoped_carriers_of_each_sign_per_cm3": {"300 K": 18000000000000.0, "600 K": 2.1e+16, "900 K": 3.5e+17}, "fermi_level_above_the_conduction_band_bottom_eV": {"300 K": [0.03, 0.18, 0.4, null], "600 K": [-0.02, 0.14, 0.38, null], "900 K": [-0.11, 0.08, 0.33, null]}, "conductivity_mass_in_electron_masses": {"300 K": [0.087, 0.12, 0.22, null], "600 K": [0.11, 0.14, 0.23, null], "900 K": [0.14, 0.17, 0.26, null]}, "seebeck_mass_in_electron_masses": {"300 K": [0.075, 0.094, 0.34, null], "600 K": [0.093, 0.13, 0.37, null], "900 K": [0.15, 0.19, 0.42, null]}, "highest_power_factor_over_relaxation_time_1e10_W_per_m_K2_s": {"300 K": 3.2, "600 K": 17, "900 K": 37}, "doping_at_that_power_factor_per_cm3": {"300 K": 2e+20, "600 K": 3e+20, "900 K": 4e+20}, "seebeck_coefficient_at_that_power_factor_microvolt_per_K": {"300 K": -37, "600 K": -81, "900 K": -114}, "with_a_coefficient_of_at_least_100_microvolt_per_K": {"highest_power_factor_over_relaxation_time_1e10_W_per_m_K2_s": {"300 K": 0.99, "600 K": 11}, "doping_at_that_power_factor_per_cm3": {"300 K": 2e+18, "600 K": 8e+19}, "seebeck_coefficient_at_that_power_factor_microvolt_per_K": {"300 K": -134, "600 K": -101}}, "gap_of_these_bands_eV": 0.59}, "ground_state": {"method": "r²SCAN+rVV10", "program": "dft", "energy_above_hull_meV_per_atom": 13, "magnetic_order": "none"}, "notes_on_the_results": {"notes": ["The undoped crystal's own electrons and holes change the coefficient by 10 μV/K or more up to 10¹⁸ per cm³ at 900 K, and the second set's often at heavier doping and lower temperature too. Those values hang on the gap, and on giving electrons and holes the same relaxation time. r²SCAN usually makes a gap too narrow. HSE06 gives these bands a gap of 0.93 eV.", "The bands have a gap of 0.59 eV, against a gap of 0.83 eV without spin–orbit coupling.", "Within 0.3 eV of their bottom, the conduction bands have minima at Γ (one valley) and at Γ (one valley, 0.26 eV higher).", "A null Seebeck coefficient at one doping is where the Fermi level would lie over 0.5 eV beyond the gap, which wasn't calculated.", "The highest power factor is sought among the dopings of 10¹⁷ to 10²¹ per cm³ that give the coefficient the carriers' own sign, and leave the Fermi level within 0.5 eV of the gap. At 300, 600 and 900 K it is still rising at one of those limits. At 300 and 600 K its coefficient is under 100 μV/K in size, so the carriers' own conduction of heat would leave a poor thermoelectric."]}, "run_times": {"this_property": ["r²SCAN single point, 2 runs (12 atoms): 13 s (36 k-points) and 36 s (120 k-points) on 4 vCPUs (AMD EPYC).", "r²SCAN single point with band energies (12 atoms, 72 k-points, bands at 76 k-points): 22 s on 16 vCPUs (Intel Xeon).", "r²SCAN single point with band energies (12 atoms, 72 k-points, bands at 4 k-points): 22 s on 4 vCPUs (AMD EPYC).", "r²SCAN+SOC single point with band energies, 4 runs (12 atoms, 60 k-points): from 27 s (bands at 25 k-points) to 60 s (bands at 62 k-points) on 16 vCPUs (AMD EPYC), summing to 2.8 min.", "BoltzTraP2, band interpolation and Boltzmann transport (12 atoms, 14 bands, 120 irreducible k-points): 8 s on 4 vCPUs (Intel Xeon).", "BoltzTraP2, band interpolation and search for valleys (12 atoms, 14 bands, 120 irreducible k-points): 7 s on 4 vCPUs (Intel Xeon).", "Together these used 57 vCPU-minutes."]}}